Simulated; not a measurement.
{"formula": "Bi3AlO6", "space_group": "Cmc2_1", "property": "surface energy and band edges", "of": {"face": "(1 1 0)", "termination": "O, with Bi at 0.11 Å, O at 0.26 Å and Al at 0.99 Å beneath it as cut"}, "method": {"name": "r²SCAN on a slab, with HSE06 for the band edges that are marked so", "program": "dft", "known_error": "In our tests on ten faces, ionisation energies were on average 0.4 eV off in HSE06 and 0.8 in r²SCAN, and up to 1.1 and 1.7 too low (MgO), and seven faces' affinities 0.3 and 0.4 eV off on average, and up to 0.9 and 1.2; the surface energy is untested."}, "notes": ["The band edges are the crystal's own, and leave out the face's states in the gap.", "The slab is bare and stoichiometric. A learned potential (PET-OMat) chose its cut and starting positions, from which r²SCAN relaxed it, with its middle held. A reconstruction may have been missed.", "The remaining notes are on the crystal's structure and ground state.", "With spin–orbit coupling a gap in r²SCAN is usually too narrow, so it needn't be nearer the real one than the gap without."], "caution": "Some of these results are doubtful; see the notes after them.", "structure": {"cell": {"a": 9.379, "b": 11.699, "c": 5.453}, "sites": [["Bi", "4a", 0, 0.1037, 0], ["Bi", "8b", 0.1919, 0.3851, -0.0128], ["Al", "4a", 0, 0.3031, 0.5456], ["O", "4a", 0, 0.2757, 0.2301], ["O", "4a", 0, 0.4387, 0.6906], ["O", "8b", 0.1574, 0.246, 0.6874], ["O", "8b", 0.1538, 0.028, 0.2507]], "relaxed_in": "r²SCAN", "starting_structure": "a calculated one from the Alexandria database", "slab": {"atoms": 60, "thickness_A": 22.0, "surface_cell": {"a": 5.45, "b": 7.5, "gamma": 90.0}}}, "values": {"surface_energy_J_per_m2": null, "ionisation_energy_eV": 5.75, "electron_affinity_eV": 2.7, "ionisation_energy_hse06_eV": 6.19, "electron_affinity_hse06_eV": 2.5, "gap_at_face_eV": 2.84, "filled_surface_states_above_valence_top_eV": 0.21, "tensile_surface_stress_averaged_over_directions_N_per_m": 0.0, "outer_atoms_move_out_from_slab_middle_A": {"O": -0.4}}, "ground_state": {"method": "r²SCAN", "program": "dft", "energy_above_hull_meV_per_atom": 85, "magnetic_order": "none"}, "notes_on_the_results": {"notes": ["Relaxed in a learned potential, the crystal would itself distort in this face's cell. That may have lowered the surface energy by up to 0.04 J/m², so it isn't given as a value. The slab's free planes may have distorted too, so its other values are less sure.", "The cut breaks 14.7 Bi–O (2.33 to 2.58 Å) bonds per nm², besides 4.9 Bi–O (2.95 Å) contacts, for the two new faces together.", "The values leave out spin–orbit coupling, which takes the crystal's gap from 3.05 to 2.51 eV, and can move both band edges.", "The remaining notes are on the crystal's structure and ground state.", "Without spin–orbit coupling, a wide gap in r²SCAN of an oxide of Bi is typically within about 10% of the measured edge of absorption."]}, "run_times": {"this_property": ["The learned potential PET-OMat, first guess at the structure, which DFT may not use (20 atoms): 12 s on 4 vCPUs (AMD EPYC).", "The learned potential PET-OMat, screening and relaxations of candidate slabs, 3 runs (at most 128 atoms): from 1.7 min (1 face) to 5.8 min (12 faces) on 16 vCPUs, summing to 12 min.", "r²SCAN relaxation in a fixed cell, 2 runs (9 k-points, cell with vacuum): 71 s (40 atoms, 9 steps) and 3.7 min (60 atoms, 12 steps) on 4 vCPUs.", "r²SCAN relaxation in a fixed cell, 4 runs (6 k-points, cell with vacuum): from 15 s (40 atoms, 8 steps) to 76 s (100 atoms, 8 steps) on 16 vCPUs (AMD EPYC), summing to 2.5 min.", "r²SCAN single point, 9 runs: from 18 s (20 atoms, 60 k-points) to 56 s (60 atoms, 12 k-points, cell with vacuum) on 4 vCPUs, summing to 4.9 min.", "r²SCAN single point, 3 runs (cell with vacuum): from 24 s (60 atoms, 12 k-points) to 60 s (100 atoms, 8 k-points) on 16 vCPUs (AMD EPYC), summing to 1.8 min.", "r²SCAN single point with band energies, 3 runs: from 8 s (20 atoms, 16 k-points, bands at 1 k-point) to 2.7 min (60 atoms, 12 k-points, bands at 22 k-points, cell with vacuum) on 4 vCPUs, summing to 3.2 min.", "r²SCAN single point with band energies, 2 runs (bands at 18 k-points, cell with vacuum): 60 s (60 atoms, 12 k-points) and 1.9 min (100 atoms, 8 k-points) on 16 vCPUs (AMD EPYC).", "HSE06 single point with band energies (20 atoms, 16 k-points, bands at 3 k-points): 32 s on 16 vCPUs (AMD EPYC).", "HSE06 single point, 3 runs (cell with vacuum): from 71 s (40 atoms, 6 k-points) to 1.7 min (60 atoms, 3 k-points) on 16 vCPUs (AMD EPYC), summing to 4.2 min.", "Together these used 7.2 vCPU-hours.", "These runs were for 3 cuts of its faces together."]}}